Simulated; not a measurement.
{"material": "amorphous Ga₂Zr₂O₇ on InGaAs₂", "family": "amorphous insulators on silicon, germanium and other cubic channels", "design": {"channel": "InGaAs2", "host": "Ga", "guest": "Zr", "share": 0.5, "nitrogen": 0}, "what": "one periodic stack of amorphous Ga₂Zr₂O₇ and InGaAs₂(001), with two interfaces", "formula": "Ga52In24Zr28As40O110", "method": "A stack is periodic, with two abrupt interfaces on InGaAs₂(001), and has no native oxide, interlayer, hydrogen or fixed charge. Both of the channel's faces end in Ga and In. The insulator has just enough extra anions to take the electrons of the faces' cut bonds. The channel is an unstrained, ordered cell of eight atoms, and not a random alloy. The insulator was melted and quenched between the faces by the learned potential PET-MAD, with every mass set to 25 u, under restraints that keep the channel whole, its back bonds free of anions, the anions apart and the film unpolarised. Then r²SCAN relaxed it for up to about eight steps at one k-point, with the channel's inner planes held, and lined up the two sides by the potentials at their atoms. The insulator's edges are medians over 6 cells of the glass alone, which PET-MAD quenched and r²SCAN relaxed. They are from PBE0 with 1/ε∞ of exact exchange, in one snapshot of PET-MAD's zero-point and 300 K vibrations. The channel's edges are HSE06's at r²SCAN's lattice, with the valence edge raised as spin–orbit coupling raises r²SCAN's. The code is our DFT code, but for the channel's lattice and spin–orbit shift and the glass's ε∞, which are VASP's.", "check_against_measurements": {"summary": "This method failed its check, against internal photoemission from one group on 12 channels and photoemission from seven groups on silicon. Between channels, a change in the insulator's conduction edge over the channel's valence edge was 0.68 eV off (root mean square), where 0.5 was allowed and predicting no change gives 0.70. A change of insulator was 0.69 eV off for electrons, against 0.64, and 0.87 for holes, against 0.92. Without silica, both were about twice as far off as predicting no change. Against internal photoemission, the conduction edges of insulators other than silica lay 0.5 eV too low on silicon, on average, and 0.5 eV too high on germanium. Barriers for holes were 0.7 eV too high on average, and Al₂O₃'s and HfO₂'s on silicon 0.9 to 2.3 eV too high. Nine of the alloy channels weren't compared, SiGe among them. The channel's gap, which the barrier for electrons subtracts, is unchecked, as are the density, the permittivity and the bonds.", "properties": {}}, "caveats": ["The potential feels no long-range field, and it sets where the ions near the interface end up, and so the interface's dipole. Melting eight pairs again in r²SCAN moved their mean barriers by up to 0.7 eV, and the standard errors leave that out.", "A stack has a gap if r²SCAN gives it over 0.3 eV at its one k-point. The others are averaged in, and the mean is unsound if they are the majority.", "By our own rule, a cell is partly crystallised if its cations' strongest Bragg peak is over half a perfect crystal's. Glassy ones have 0.15 to 0.4 of it, and some lie between.", "The hybrid's gaps of these glasses can miss those of real films by about 2 eV either way. Silica's is 9.9 eV against a measured 8.9 (Afanas'ev and Stesmans, 2000)."], "this_stack": {"electron_barrier_ev": 1.962, "hole_barrier_ev": 3.166, "r2scan_gap_at_one_k_point_ev": 1.393}, "mean_of_all_stacks": {"electron_barrier_ev": 2.18, "hole_barrier_ev": 2.948, "percent_with_a_gap": 100.0}, "partly_crystallised": false, "strongest_bragg_peak_of_the_cations": 0.194, "mean_atom_of_the_channel_faces": {"bonds_to_insulator_anions": 2.312, "bonds_to_insulator_cations": 0.25, "bonds_along_the_face": 0.0, "share_with_under_four_bonds": 0.0}, "largest_force_left_ev_angstrom": 0.062, "quench_ps": 13.8, "structure_from_learned_potential": {"lattice_angstrom": [[11.782, 0.0, 0.0], [0.0, 11.782, 0.0], [0.0, 0.0, 33.502]], "sites_fractional": [["Ga", 0.9739, 0.9781, 0.4353], ["In", 0.2966, 0.3053, 0.4475], ["Ga", 0.0159, 0.5291, 0.4396], ["In", 0.2613, 0.7693, 0.4426], ["Ga", 0.4886, 0.9975, 0.4372], ["In", 0.7189, 0.1965, 0.4424], ["Ga", 0.5232, 0.4995, 0.4352], ["In", 0.7457, 0.7352, 0.4363], ["As", 0.1235, 0.3808, 0.4017], ["As", 0.3832, 0.1415, 0.3988], ["As", 0.1192, 0.878, 0.3959], ["As", 0.3895, 0.6288, 0.3989], ["As", 0.6244, 0.3577, 0.3959], ["As", 0.8804, 0.123, 0.395], ["As", 0.609, 0.8694, 0.3963], ["As", 0.8874, 0.6241, 0.3926], ["Ga", 0.0044, 0.254, 0.3537], ["In", 0.2524, 0.0078, 0.3534], ["Ga", 0.003, 0.7529, 0.3516], ["In", 0.2521, 0.5035, 0.3535], ["Ga", 0.4999, 0.2494, 0.3511], ["In", 0.7458, 0.9949, 0.3516], ["Ga", 0.4976, 0.7482, 0.3515], ["In", 0.7508, 0.4953, 0.3519], ["As", 0.1151, 0.125, 0.3077], ["As", 0.385, 0.375, 0.3077], ["As", 0.1151, 0.625, 0.3077], ["As", 0.385, 0.875, 0.3077], ["As", 0.6151, 0.125, 0.3077], ["As", 0.885, 0.375, 0.3077], ["As", 0.6151, 0.625, 0.3077], ["As", 0.885, 0.875, 0.3077], ["Ga", 0.0, 0.0, 0.2637], ["In", 0.25, 0.25, 0.2637], ["Ga", 0.0, 0.5, 0.2637], ["In", 0.25, 0.75, 0.2637], ["Ga", 0.5, 0.0, 0.2637], ["In", 0.75, 0.25, 0.2637], ["Ga", 0.5, 0.5, 0.2637], ["In", 0.75, 0.75, 0.2637], ["As", 0.1151, 0.375, 0.2198], ["As", 0.385, 0.125, 0.2198], ["As", 0.1151, 0.875, 0.2198], ["As", 0.385, 0.625, 0.2198], ["As", 0.6151, 0.375, 0.2198], ["As", 0.885, 0.125, 0.2198], ["As", 0.6151, 0.875, 0.2198], ["As", 0.885, 0.625, 0.2198], ["Ga", 0.0, 0.25, 0.1758], ["In", 0.25, 0.0, 0.1758], ["Ga", 0.0, 0.75, 0.1758], ["In", 0.25, 0.5, 0.1758], ["Ga", 0.5, 0.25, 0.1758], ["In", 0.75, 0.0, 0.1758], ["Ga", 0.5, 0.75, 0.1758], ["In", 0.75, 0.5, 0.1758], ["As", 0.1151, 0.125, 0.1319], ["As", 0.385, 0.375, 0.1319], ["As", 0.1151, 0.625, 0.1319], ["As", 0.385, 0.875, 0.1319], ["As", 0.6151, 0.125, 0.1319], ["As", 0.885, 0.375, 0.1319], ["As", 0.6151, 0.625, 0.1319], ["As", 0.885, 0.875, 0.1319], ["Ga", 0.0022, 0.0024, 0.0884], ["In", 0.2653, 0.238, 0.086], ["Ga", 0.994, 0.5037, 0.0873], ["In", 0.2425, 0.7559, 0.0872], ["Ga", 0.5003, 0.0017, 0.0851], ["In", 0.7461, 0.2593, 0.0867], ["Ga", 0.4983, 0.5008, 0.0864], ["In", 0.7497, 0.752, 0.0865], ["As", 0.1321, 0.3873, 0.0487], ["As", 0.3871, 0.1114, 0.0352], ["As", 0.1067, 0.8785, 0.043], ["As", 0.3803, 0.6309, 0.0445], ["As", 0.6169, 0.3847, 0.0396], ["As", 0.8973, 0.1396, 0.047], ["As", 0.6263, 0.8858, 0.0409], ["As", 0.8819, 0.6322, 0.038], ["Ga", 0.0496, 0.2407, 0.0087], ["In", 0.2445, 0.965, 0.9889], ["Ga", 0.9899, 0.767, 0.9922], ["In", 0.22, 0.5378, 0.0004], ["Ga", 0.5267, 0.2328, 0.9965], ["In", 0.7817, 0.0128, 0.9998], ["Ga", 0.4897, 0.7665, 0.0031], ["In", 0.7102, 0.553, 0.9946], ["O", 0.451, 0.6355, 0.6961], ["Ga", 0.5413, 0.3086, 0.6875], ["Zr", 0.223, 0.1037, 0.7738], ["O", 0.3298, 0.1028, 0.8261], ["O", 0.9183, 0.1306, 0.7168], ["O", 0.6737, 0.6614, 0.8414], ["Ga", 0.1999, 0.2289, 0.5419], ["O", 0.2406, 0.52, 0.7289], ["O", 0.4914, 0.9559, 0.5343], ["O", 0.2323, 0.7897, 0.5043], ["O", 0.1475, 0.6978, 0.9851], ["O", 0.8778, 0.7043, 0.6247], ["O", 0.967, 0.9257, 0.7483], ["Ga", 0.8601, 0.8488, 0.5072], ["Ga", 0.8659, 0.9307, 0.9149], ["Zr", 0.2592, 0.242, 0.8562], ["Ga", 0.6996, 0.2775, 0.5402], ["Zr", 0.5437, 0.0368, 0.75], ["O", 0.6034, 0.0727, 0.4684], ["Zr", 0.0593, 0.5695, 0.7382], ["Ga", 0.2568, 0.8202, 0.6129], ["O", 0.6058, 0.2685, 0.6354], ["O", 0.5769, 0.1678, 0.7094], ["Zr", 0.0599, 0.0229, 0.7019], ["O", 0.4363, 0.4105, 0.469], ["O", 0.784, 0.9783, 0.5254], ["Ga", 0.185, 0.1939, 0.6434], ["Zr", 0.4634, 0.6203, 0.5867], ["O", 0.5536, 0.7183, 0.6346], ["Zr", 0.8816, 0.6359, 0.8987], ["O", 0.387, 0.4776, 0.5631], ["O", 0.3469, 0.2024, 0.6455], ["O", 0.1322, 0.3321, 0.6691], ["O", 0.9924, 0.2416, 0.8878], ["Ga", 0.0963, 0.8718, 0.7745], ["O", 0.1471, 0.5401, 0.8028], ["O", 0.1699, 0.5002, 0.9417], ["O", 0.108, 0.6458, 0.4581], ["O", 0.814, 0.2927, 0.5774], ["O", 0.646, 0.137, 0.9768], ["O", 0.7883, 0.1879, 0.8663], ["O", 0.5018, 0.4935, 0.6279], ["O", 0.5391, 0.51, 0.8892], ["Zr", 0.0014, 0.2905, 0.7058], ["O", 0.5797, 0.1391, 0.8004], ["Ga", 0.0777, 0.6581, 0.8324], ["O", 0.2853, 0.3194, 0.5093], ["Ga", 0.9949, 0.7594, 0.6534], ["O", 0.5004, 0.9137, 0.7069], ["O", 0.8376, 0.5309, 0.5527], ["O", 0.8257, 0.7981, 0.8864], ["O", 0.0615, 0.5789, 0.884], ["Zr", 0.3824, 0.3654, 0.6172], ["Zr", 0.9212, 0.1233, 0.5275], ["O", 0.9732, 0.0165, 0.5769], ["Ga", 0.7915, 0.3482, 0.8744], ["Zr", 0.7591, 0.148, 0.6959], ["Zr", 0.6733, 0.8405, 0.8565], ["O", 0.9954, 0.4621, 0.6045], ["Ga", 0.4074, 0.8207, 0.9162], ["O", 0.1564, 0.9643, 0.8132], ["O", 0.8734, 0.8694, 0.4525], ["O", 0.5546, 0.7756, 0.8982], ["O", 0.0761, 0.723, 0.7798], ["Zr", 0.6931, 0.1414, 0.9178], ["O", 0.0399, 0.2566, 0.5348], ["O", 0.6134, 0.3982, 0.5246], ["O", 0.6334, 0.142, 0.5568], ["O", 0.9004, 0.5731, 0.7616], ["Ga", 0.04, 0.3299, 0.8097], ["O", 0.0601, 0.3778, 0.758], ["Ga", 0.0655, 0.8867, 0.5722], ["O", 0.7671, 0.2927, 0.7491], ["Ga", 0.834, 0.9639, 0.7722], ["O", 0.2064, 0.0423, 0.6624], ["Zr", 0.2777, 0.4532, 0.7834], ["Zr", 0.6207, 0.5803, 0.6659], ["O", 0.2667, 0.5038, 0.6368], ["O", 0.9773, 0.7006, 0.9403], ["O", 0.8587, 0.0877, 0.9414], ["O", 0.1753, 0.8968, 0.9334], ["O", 0.406, 0.8634, 0.9697], ["Ga", 0.1309, 0.4305, 0.6262], ["O", 0.8874, 0.3293, 0.8221], ["O", 0.6417, 0.5778, 0.4588], ["O", 0.7183, 0.0216, 0.7403], ["O", 0.0257, 0.1517, 0.6505], ["O", 0.6712, 0.3174, 0.9133], ["Ga", 0.7548, 0.3345, 0.6262], ["O", 0.7743, 0.838, 0.7993], ["O", 0.3775, 0.0848, 0.7388], ["O", 0.5371, 0.1219, 0.8948], ["Ga", 0.5344, 0.1567, 0.5997], ["O", 0.3453, 0.7313, 0.5827], ["O", 0.7938, 0.2176, 0.4997], ["O", 0.9883, 0.0052, 0.8833], ["O", 0.1357, 0.7764, 0.8653], ["O", 0.9766, 0.9195, 0.6603], ["Zr", 0.7872, 0.4671, 0.7275], ["Ga", 0.4371, 0.3758, 0.5251], ["Zr", 0.738, 0.2263, 0.8025], ["O", 0.6899, 0.5345, 0.7788], ["O", 0.6683, 0.3659, 0.8347], ["O", 0.7428, 0.4926, 0.629], ["O", 0.3249, 0.6916, 0.9144], ["O", 0.0005, 0.8053, 0.5304], ["O", 0.7379, 0.62, 0.7046], ["Zr", 0.1867, 0.9439, 0.875], ["O", 0.0281, 0.298, 0.9569], ["Zr", 0.3767, 0.0341, 0.6731], ["O", 0.8522, 0.0875, 0.805], ["Ga", 0.513, 0.3573, 0.9099], ["Ga", 0.8707, 0.5628, 0.6077], ["O", 0.4303, 0.5049, 0.8012], ["O", 0.3971, 0.3113, 0.8749], ["Zr", 0.5819, 0.5114, 0.8265], ["O", 0.9393, 0.4605, 0.4811], ["Zr", 0.3272, 0.9431, 0.5232], ["O", 0.8865, 0.4518, 0.8984], ["Ga", 0.4659, 0.7849, 0.6756], ["O", 0.8867, 0.8851, 0.9695], ["O", 0.9136, 0.645, 0.8365], ["O", 0.3656, 0.9309, 0.8788], ["Zr", 0.9822, 0.4374, 0.537], ["Zr", 0.4781, 0.05, 0.848], ["O", 0.4886, 0.0391, 0.6292], ["O", 0.4462, 0.2663, 0.5716], ["Ga", 0.6282, 0.0183, 0.5215], ["O", 0.27, 0.2872, 0.793], ["O", 0.9948, 0.0489, 0.4851], ["O", 0.3708, 0.9215, 0.4622], ["O", 0.2178, 0.9274, 0.5738], ["O", 0.5619, 0.6498, 0.9741], ["O", 0.2028, 0.2987, 0.5951], ["O", 0.2546, 0.0928, 0.5239], ["Ga", 0.5881, 0.6324, 0.9197], ["O", 0.9498, 0.4606, 0.7016], ["O", 0.7161, 0.9756, 0.8924], ["Zr", 0.0545, 0.4094, 0.9076], ["O", 0.1203, 0.1137, 0.9834], ["O", 0.7727, 0.7208, 0.4995], ["O", 0.0839, 0.1761, 0.8157], ["O", 0.0936, 0.5576, 0.5375], ["O", 0.1033, 0.7812, 0.6126], ["O", 0.1841, 0.9553, 0.738], ["O", 0.7389, 0.5977, 0.9322], ["O", 0.3363, 0.8591, 0.6577], ["O", 0.4632, 0.3233, 0.959], ["O", 0.1892, 0.1194, 0.8949], ["Ga", 0.3432, 0.5235, 0.6875], ["Ga", 0.9255, 0.0432, 0.629], ["Zr", 0.7973, 0.666, 0.795], ["O", 0.1411, 0.3718, 0.8553], ["Zr", 0.1605, 0.6839, 0.9232], ["Zr", 0.6988, 0.5683, 0.5166], ["O", 0.7821, 0.0741, 0.6441], ["O", 0.5834, 0.6411, 0.5468], ["O", 0.403, 0.3769, 0.6844], ["O", 0.6297, 0.43, 0.7003], ["Ga", 0.1094, 0.6915, 0.5111], ["O", 0.8272, 0.2989, 0.6736], ["Ga", 0.9485, 0.1341, 0.8472], ["O", 0.559, 0.9234, 0.8195], ["O", 0.0571, 0.6794, 0.6942], ["O", 0.1286, 0.1706, 0.7288], ["Zr", 0.0362, 0.1307, 0.9305]]}, "structure_after_r2scan": {"lattice_angstrom": [[11.782, 0.0, 0.0], [0.0, 11.782, 0.0], [0.0, 0.0, 33.502]], "sites_fractional": [["Ga", 0.9699, 0.9785, 0.4356], ["In", 0.293, 0.3062, 0.4473], ["Ga", 0.0142, 0.5313, 0.4392], ["In", 0.2578, 0.7687, 0.4423], ["Ga", 0.4852, 0.9986, 0.4368], ["In", 0.7147, 0.1983, 0.4428], ["Ga", 0.5201, 0.4988, 0.4353], ["In", 0.7427, 0.7351, 0.4369], ["As", 0.1209, 0.3799, 0.4021], ["As", 0.381, 0.1436, 0.3987], ["As", 0.1159, 0.8783, 0.3962], ["As", 0.3879, 0.6295, 0.3992], ["As", 0.6225, 0.3583, 0.3959], ["As", 0.8782, 0.1258, 0.3959], ["As", 0.6068, 0.8693, 0.3967], ["As", 0.8853, 0.6262, 0.3927], ["Ga", 0.0032, 0.2536, 0.3535], ["In", 0.2514, 0.0069, 0.3536], ["Ga", 0.0022, 0.7531, 0.3514], ["In", 0.251, 0.5022, 0.3538], ["Ga", 0.4994, 0.2493, 0.3508], ["In", 0.7458, 0.9952, 0.3522], ["Ga", 0.4971, 0.7478, 0.3514], ["In", 0.7505, 0.4952, 0.352], ["As", 0.1151, 0.125, 0.3077], ["As", 0.385, 0.375, 0.3077], ["As", 0.1151, 0.625, 0.3077], ["As", 0.385, 0.875, 0.3077], ["As", 0.6151, 0.125, 0.3077], ["As", 0.885, 0.375, 0.3077], ["As", 0.6151, 0.625, 0.3077], ["As", 0.885, 0.875, 0.3077], ["Ga", 0.0, 0.0, 0.2637], ["In", 0.25, 0.25, 0.2637], ["Ga", 0.0, 0.5, 0.2637], ["In", 0.25, 0.75, 0.2637], ["Ga", 0.5, 0.0, 0.2637], ["In", 0.75, 0.25, 0.2637], ["Ga", 0.5, 0.5, 0.2637], ["In", 0.75, 0.75, 0.2637], ["As", 0.1151, 0.375, 0.2198], ["As", 0.385, 0.125, 0.2198], ["As", 0.1151, 0.875, 0.2198], ["As", 0.385, 0.625, 0.2198], ["As", 0.6151, 0.375, 0.2198], ["As", 0.885, 0.125, 0.2198], ["As", 0.6151, 0.875, 0.2198], ["As", 0.885, 0.625, 0.2198], ["Ga", 0.0, 0.25, 0.1758], ["In", 0.25, 0.0, 0.1758], ["Ga", 0.0, 0.75, 0.1758], ["In", 0.25, 0.5, 0.1758], ["Ga", 0.5, 0.25, 0.1758], ["In", 0.75, 0.0, 0.1758], ["Ga", 0.5, 0.75, 0.1758], ["In", 0.75, 0.5, 0.1758], ["As", 0.1151, 0.125, 0.1319], ["As", 0.385, 0.375, 0.1319], ["As", 0.1151, 0.625, 0.1319], ["As", 0.385, 0.875, 0.1319], ["As", 0.6151, 0.125, 0.1319], ["As", 0.885, 0.375, 0.1319], ["As", 0.6151, 0.625, 0.1319], ["As", 0.885, 0.875, 0.1319], ["Ga", 0.0043, 0.9987, 0.0883], ["In", 0.265, 0.2368, 0.0863], ["Ga", 0.9943, 0.5018, 0.0877], ["In", 0.2441, 0.753, 0.0874], ["Ga", 0.5015, 0.9984, 0.0851], ["In", 0.7473, 0.2565, 0.0869], ["Ga", 0.4998, 0.4976, 0.0868], ["In", 0.7506, 0.7495, 0.0864], ["As", 0.1259, 0.3793, 0.0491], ["As", 0.3833, 0.1047, 0.0365], ["As", 0.1022, 0.8675, 0.0433], ["As", 0.3763, 0.6215, 0.0447], ["As", 0.6128, 0.376, 0.04], ["As", 0.8943, 0.1317, 0.0475], ["As", 0.6228, 0.878, 0.0404], ["As", 0.8791, 0.6224, 0.0389], ["Ga", 0.0433, 0.2324, 0.0091], ["In", 0.2382, 0.9627, 0.9911], ["Ga", 0.9869, 0.749, 0.9917], ["In", 0.2192, 0.5217, 0.0004], ["Ga", 0.523, 0.2218, 0.9976], ["In", 0.7834, 0.9983, 0.0008], ["Ga", 0.4833, 0.757, 0.0038], ["In", 0.7054, 0.5421, 0.9965], ["O", 0.4381, 0.6313, 0.6969], ["Ga", 0.5259, 0.3033, 0.6881], ["Zr", 0.2106, 0.0892, 0.7744], ["O", 0.3217, 0.0844, 0.8246], ["O", 0.9108, 0.1285, 0.7178], ["O", 0.6627, 0.6399, 0.8423], ["Ga", 0.1909, 0.2317, 0.5412], ["O", 0.2249, 0.5144, 0.7278], ["O", 0.483, 0.9604, 0.5343], ["O", 0.2277, 0.7932, 0.5041], ["O", 0.1415, 0.6799, 0.9838], ["O", 0.8669, 0.6969, 0.6261], ["O", 0.9513, 0.9182, 0.7479], ["Ga", 0.8538, 0.8506, 0.5075], ["Ga", 0.8602, 0.9103, 0.9162], ["Zr", 0.254, 0.2261, 0.8547], ["Ga", 0.6919, 0.2785, 0.5416], ["Zr", 0.5279, 0.035, 0.7485], ["O", 0.5989, 0.0739, 0.4684], ["Zr", 0.0457, 0.5647, 0.7387], ["Ga", 0.247, 0.8182, 0.6126], ["O", 0.5813, 0.271, 0.6344], ["O", 0.5649, 0.1631, 0.7092], ["Zr", 0.0473, 0.0162, 0.7022], ["O", 0.4324, 0.4093, 0.4691], ["O", 0.7773, 0.9801, 0.5254], ["Ga", 0.1764, 0.1888, 0.6429], ["Zr", 0.4578, 0.6187, 0.5882], ["O", 0.5468, 0.7146, 0.637], ["Zr", 0.8703, 0.6126, 0.8992], ["O", 0.3837, 0.4746, 0.5645], ["O", 0.3376, 0.1969, 0.6453], ["O", 0.1272, 0.3271, 0.669], ["O", 0.9841, 0.2153, 0.8889], ["Ga", 0.0783, 0.86, 0.7744], ["O", 0.144, 0.5362, 0.8035], ["O", 0.1617, 0.4751, 0.9414], ["O", 0.1057, 0.648, 0.4582], ["O", 0.7996, 0.2901, 0.5809], ["O", 0.6416, 0.1248, 0.9789], ["O", 0.7741, 0.1677, 0.8681], ["O", 0.4931, 0.4924, 0.63], ["O", 0.5277, 0.4911, 0.8903], ["Zr", 0.0005, 0.2837, 0.7062], ["O", 0.5665, 0.1165, 0.8019], ["Ga", 0.0612, 0.6424, 0.8334], ["O", 0.2768, 0.3231, 0.5092], ["Ga", 0.9823, 0.7586, 0.6536], ["O", 0.4896, 0.9085, 0.7071], ["O", 0.83, 0.5273, 0.5532], ["O", 0.8189, 0.7757, 0.8885], ["O", 0.0465, 0.5515, 0.883], ["Zr", 0.3785, 0.3625, 0.6172], ["Zr", 0.9143, 0.1247, 0.5273], ["O", 0.9654, 0.02, 0.5774], ["Ga", 0.773, 0.3263, 0.8768], ["Zr", 0.7504, 0.1441, 0.6993], ["Zr", 0.6646, 0.8174, 0.8595], ["O", 0.9889, 0.4595, 0.6044], ["Ga", 0.3973, 0.8028, 0.9175], ["O", 0.1458, 0.9446, 0.8139], ["O", 0.8693, 0.8696, 0.4529], ["O", 0.5438, 0.7544, 0.9003], ["O", 0.0474, 0.7126, 0.7813], ["Zr", 0.6829, 0.1173, 0.92], ["O", 0.0312, 0.2604, 0.5348], ["O", 0.6055, 0.3991, 0.5258], ["O", 0.6248, 0.1419, 0.5569], ["O", 0.8892, 0.5459, 0.7641], ["Ga", 0.029, 0.3083, 0.8092], ["O", 0.0604, 0.3678, 0.7596], ["Ga", 0.0588, 0.8908, 0.5723], ["O", 0.7481, 0.2762, 0.7514], ["Ga", 0.8164, 0.9448, 0.7728], ["O", 0.1944, 0.0365, 0.6617], ["Zr", 0.2612, 0.4374, 0.7815], ["Zr", 0.6121, 0.5764, 0.6684], ["O", 0.2593, 0.4986, 0.6365], ["O", 0.9698, 0.6728, 0.9408], ["O", 0.8545, 0.0662, 0.943], ["O", 0.1418, 0.9292, 0.9361], ["O", 0.3953, 0.8514, 0.9704], ["Ga", 0.1241, 0.4249, 0.6256], ["O", 0.878, 0.3003, 0.822], ["O", 0.6364, 0.5785, 0.4597], ["O", 0.7054, 0.0136, 0.7411], ["O", 0.0157, 0.1504, 0.6514], ["O", 0.6568, 0.2946, 0.9152], ["Ga", 0.7356, 0.3309, 0.6285], ["O", 0.7605, 0.8183, 0.7997], ["O", 0.3629, 0.0767, 0.7367], ["O", 0.5262, 0.0917, 0.8987], ["Ga", 0.5206, 0.1514, 0.5982], ["O", 0.3348, 0.7236, 0.5847], ["O", 0.7874, 0.2212, 0.501], ["O", 0.9786, 0.9842, 0.8822], ["O", 0.1206, 0.7558, 0.869], ["O", 0.9591, 0.9188, 0.6604], ["Zr", 0.7754, 0.4477, 0.7277], ["Ga", 0.4301, 0.3752, 0.5251], ["Zr", 0.7259, 0.2043, 0.8045], ["O", 0.6765, 0.5117, 0.7801], ["O", 0.6561, 0.3454, 0.8361], ["O", 0.7319, 0.49, 0.6309], ["O", 0.3107, 0.6767, 0.9163], ["O", 0.9951, 0.8092, 0.5305], ["O", 0.7281, 0.6078, 0.709], ["Zr", 0.1693, 0.9251, 0.8758], ["O", 0.0202, 0.2779, 0.9566], ["Zr", 0.3653, 0.0292, 0.6717], ["O", 0.8374, 0.0651, 0.807], ["Ga", 0.5022, 0.3387, 0.9114], ["Ga", 0.8613, 0.5556, 0.6085], ["O", 0.4166, 0.4797, 0.8006], ["O", 0.3941, 0.2883, 0.8749], ["Zr", 0.5674, 0.49, 0.8272], ["O", 0.9359, 0.4639, 0.4807], ["Zr", 0.3196, 0.9471, 0.5217], ["O", 0.8732, 0.4263, 0.8985], ["Ga", 0.4544, 0.7804, 0.6765], ["O", 0.8838, 0.8638, 0.9706], ["O", 0.8983, 0.6255, 0.8372], ["O", 0.3471, 0.9117, 0.8811], ["Zr", 0.9785, 0.4419, 0.5363], ["Zr", 0.464, 0.0279, 0.8509], ["O", 0.4791, 0.0336, 0.6284], ["O", 0.4332, 0.2617, 0.5705], ["Ga", 0.6216, 0.0197, 0.5213], ["O", 0.2596, 0.27, 0.7923], ["O", 0.9893, 0.049, 0.4859], ["O", 0.3663, 0.9226, 0.4614], ["O", 0.2125, 0.9262, 0.5734], ["O", 0.5566, 0.6377, 0.976], ["O", 0.1947, 0.2955, 0.595], ["O", 0.2438, 0.0954, 0.5231], ["Ga", 0.5774, 0.6113, 0.9217], ["O", 0.9443, 0.4495, 0.7025], ["O", 0.7099, 0.952, 0.896], ["Zr", 0.0402, 0.3808, 0.9069], ["O", 0.1199, 0.1085, 0.9861], ["O", 0.7674, 0.7213, 0.5006], ["O", 0.0718, 0.1545, 0.8137], ["O", 0.0882, 0.5631, 0.5381], ["O", 0.092, 0.7866, 0.6137], ["O", 0.1677, 0.9433, 0.738], ["O", 0.7288, 0.5748, 0.9331], ["O", 0.3262, 0.8546, 0.6577], ["O", 0.4523, 0.3106, 0.961], ["O", 0.1823, 0.1085, 0.8918], ["Ga", 0.3309, 0.5193, 0.6875], ["Ga", 0.9131, 0.0454, 0.629], ["Zr", 0.783, 0.6449, 0.7945], ["O", 0.1296, 0.3506, 0.8539], ["Zr", 0.1481, 0.6456, 0.9232], ["Zr", 0.6914, 0.569, 0.5173], ["O", 0.7726, 0.0819, 0.6456], ["O", 0.5772, 0.641, 0.5483], ["O", 0.3888, 0.3722, 0.6852], ["O", 0.614, 0.4239, 0.7014], ["Ga", 0.1043, 0.6958, 0.5108], ["O", 0.8042, 0.302, 0.6775], ["Ga", 0.9377, 0.1145, 0.8479], ["O", 0.5466, 0.8996, 0.827], ["O", 0.0392, 0.679, 0.696], ["O", 0.1214, 0.1612, 0.7283], ["Zr", 0.0385, 0.1033, 0.9319]]}, "definitions": "The barrier for holes is the channel's valence edge less the insulator's, and that for electrons is the insulator's conduction edge less the channel's. By our own rule, the glass's valence edge passes over one filled level for every 20 anions, which in oxides usually puts it 0.2 to 0.7 eV under the highest, and with nitrogen can put it further. Its conduction edge passes over up to as many empty levels that are spread over fewer than ten atoms.", "run_times": ["r²SCAN and HSE06 on the channel's crystal in our DFT code (8 atoms): 279 s on 16 vCPUs (AMD EPYC).", "melt, quench and vibrations of the glass with PET-MAD, 6 runs (110 atoms): 1,661 to 1,994 s each on 4 vCPUs (AMD EPYC).", "r²SCAN relaxation of the glass in our DFT code, 6 runs (110 atoms): 145 to 671 s each on 16 vCPUs (AMD EPYC, Intel Xeon).", "levels of the glass in our DFT code, once with HSE06 and twice with dielectric-dependent PBE0, 6 runs (110 atoms): 253 to 833 s each on 16 vCPUs (AMD EPYC, Intel Xeon).", "melt and quench of the insulator on the channel with PET-MAD, 10 runs (254 atoms): 651 to 1,298 s each on 16 vCPUs (AMD EPYC, Intel Xeon).", "r²SCAN relaxation of the stack in our DFT code, 10 runs (254 atoms): 235 to 556 s each on 16 vCPUs (AMD EPYC, Intel Xeon)."]}